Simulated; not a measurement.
{"formula": "K3CoO3", "space_group": "P6_3/m", "property": "Bader charges", "method": {"name": "r²SCAN+U (U = 2.3 eV on Co), with Bader's analysis of the density", "program": "our DFT code", "known_error": "In our tests on over 100 crystals, our DFT code's and VASP's mean charges of an element differed by 0.01 e in the median, and by about 0.3 e at most, in perchlorates, where our DFT code's match a calculation with all the electrons."}, "notes": ["A Bader charge is not an oxidation state: in a salt it's usually smaller, and in an alloy it also counts how the atoms share the space.", "Our own script averages the atoms' charges, and gives any maximum of the density on a bond between two like atoms of a non-metal or metalloid to those atoms.", "The remaining notes are on the crystal's structure and ground state.", "In our tests on oxides, the gap in r²SCAN with a U missed measured ones by 0.5 eV on average, and was about as often too wide as too narrow.", "r²SCAN+U can choose the wrong magnetic order, or give one to a crystal that really has none."], "structure": {"cell": {"a": 7.679, "c": 5.488}, "sites": [["K", "6h", 0.3642, 0.0953, 0.25], ["Co", "2c", "1/3", "2/3", 0.25], ["O", "6h", 0.1189, 0.696, 0.25]], "relaxed_in": "r²SCAN+U (U = 2.3 eV on Co)", "starting_structure": "a calculated one, made by putting other elements into a structure from the Materials Project or the Crystallography Open Database and relaxing it with the learned potential PET-OMat"}, "values": {"mean_charges_e": {"K": 0.82, "Co": 1.28, "O": -1.25}, "mean_basin_volumes_Å3": {"K": 20.5, "Co": 14.8, "O": 19.1}}, "ground_state": {"method": "r²SCAN+U", "program": "our DFT code", "energy_above_hull_meV_per_atom": 13, "magnetic_order": "ferromagnetic"}, "notes_on_the_results": {"notes": ["The basins leave out 5% of the cell, where the density is under 0.001 electrons per bohr³.", "The remaining notes are on the crystal's structure and ground state.", "The crystal lies 13 meV per atom above another structure of this formula, one built by analogy with a form of K₃MnO₃, in space group C2/m."]}, "run_times": {"this_property": ["Our DFT code, r²SCAN+U single point with Bader charges (14 atoms, 252 k-points, spin-polarised): 28 s on 16 vCPUs (Intel Xeon)."]}}